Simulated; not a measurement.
{"formula": "Pd(SO4)2", "space_group": "C2/m", "property": "Seebeck coefficient against doping and temperature", "of": {"carriers": "holes"}, "method": {"name": "Boltzmann equation at a constant relaxation time, on HSE06's bands with spin–orbit coupling", "program": "The DFT code and BoltzTraP2 26.3.1", "known_error": "In our only tests with gaps over 1 eV in r²SCAN, on three oxides and TiCoSb, whose gaps reach 2.2 eV, it fell short of all 14 measured coefficients, typically by a third. Our tests had bands that were fitted to HSE06's levels at fewer k-points."}, "notes": ["Each mass is that of one parabolic band with as many holes and the same conductivity or Seebeck coefficient.", "The values without an axis are for grains of all orientations side by side. In so low a symmetry the axes are the conductivity's principal ones, which are found anew at each doping and temperature.", "While one sign of carrier conducts, the coefficient depends on how the relaxation time changes with energy, and not on its length. The second set of values has scattering in proportion to the density of states, which in doped crystals missed measurements by more, nearly always falling short, and sometimes had the wrong sign.", "Doping only moves the Fermi level in the static crystal's bands, which is crude at 10²¹ per cm³. Phonon drag and polarons are left out, and whether the crystal can be so doped or so heated isn't calculated.", "The remaining notes are on the crystal's structure and ground state.", "In our tests on compounds of Rh, Ir, Pd, Pt or Au with oxygen or a halogen, the gap in r²SCAN+rVV10 was typically 30 to 50% narrower than HSE06's, which may itself be too wide."], "caution": "Some of these results are doubtful; see the notes after them.", "structure": {"cell": {"a": 9.518, "b": 6.59, "c": 4.55, "beta": 100.8}, "sites": [["Pd", "2a", 0, 0, 0], ["S", "4i", 0.1966, 0, 0.6576], ["O", "4i", 0.1748, 0, 0.321], ["O", "4i", 0.3467, 0, 0.7636], ["O", "8j", 0.115, 0.1754, 0.7654]], "relaxed_in": "r²SCAN+rVV10", "starting_structure": "a calculated one from the Alexandria database"}, "values": {"net_doping_per_cm3": [1e+18, 1e+19, 1e+20, 1e+21], "seebeck_coefficient_microvolt_per_K": {"300 K": [748, 550, 354, 174], "600 K": [838, 640, 442, 248], "900 K": [881, 682, 484, 287]}, "seebeck_coefficient_with_scattering_by_density_of_states_microvolt_per_K": {"300 K": [675, 477, 283, 119], "600 K": [794, 595, 398, 213], "900 K": [859, 660, 463, 271]}, "seebeck_coefficient_by_axis_microvolt_per_K": {"best conducting": {"300 K": [768, 570, 374, 191], "600 K": [850, 652, 454, 258], "900 K": [888, 690, 491, 294]}, "second": {"300 K": [706, 508, 311, 122], "600 K": [792, 594, 396, 205], "900 K": [845, 646, 448, 254]}, "third": {"300 K": [691, 493, 296, 114], "600 K": [786, 588, 390, 200], "900 K": [837, 639, 441, 246]}}, "conductivity_over_relaxation_time_1e18_per_ohm_m_s": {"300 K": [0.0042, 0.042, 0.42, 3.8], "600 K": [0.0034, 0.034, 0.34, 3.2], "900 K": [0.003, 0.03, 0.3, 2.9]}, "conductivity_over_relaxation_time_by_axis_1e18_per_ohm_m_s": {"best conducting": {"300 K": [0.0089, 0.089, 0.89, 8.8], "600 K": [0.0081, 0.081, 0.81, 8.0], "900 K": [0.0075, 0.075, 0.75, 7.4]}, "second": {"300 K": [0.0023, 0.023, 0.23, 1.7], "600 K": [0.0013, 0.013, 0.13, 1.1], "900 K": [0.00093, 0.0093, 0.092, 0.86]}, "third": {"300 K": [0.0014, 0.014, 0.13, 0.95], "600 K": [0.00071, 0.0071, 0.07, 0.6], "900 K": [0.0005, 0.005, 0.049, 0.46]}}, "fermi_level_below_the_valence_band_top_eV": {"300 K": [-0.16, -0.1, -0.04, 0.03], "600 K": [-0.38, -0.26, -0.14, -0.01], "900 K": [-0.62, -0.44, -0.26, -0.08]}, "conductivity_mass_in_electron_masses": {"300 K": [6.7, 6.7, 6.8, 7.4], "600 K": [8.3, 8.3, 8.4, 8.7], "900 K": [9.5, 9.5, 9.5, 9.7]}, "seebeck_mass_in_electron_masses": {"300 K": [7.2, 7.2, 7.3, 7.6], "600 K": [7.2, 7.2, 7.2, 7.2], "900 K": [6.7, 6.7, 6.7, 6.6]}, "highest_power_factor_over_relaxation_time_1e10_W_per_m_K2_s": {"300 K": 12, "600 K": 20, "900 K": 24}, "doping_at_that_power_factor_per_cm3": {"300 K": 1e+21, "600 K": 1e+21, "900 K": 1e+21}, "seebeck_coefficient_at_that_power_factor_microvolt_per_K": {"300 K": 174, "600 K": 248, "900 K": 287}, "gap_of_these_bands_eV": 2.83}, "ground_state": {"method": "r²SCAN+rVV10", "program": "dft", "energy_above_hull_meV_per_atom": 0, "magnetic_order": "none"}, "notes_on_the_results": {"notes": ["The holes are so heavy that they may hop rather than move in bands, which the calculation assumes.", "HSE06's levels were calculated at every k-point. A rough fit to them, from r²SCAN's bands, served only to choose the first of those k-points.", "The bands have a gap of 2.83 eV, against a gap of 1.59 eV in r²SCAN with spin–orbit coupling.", "Within 0.3 eV of their top, the valence bands have maxima at Γ (one valley), at a point near k = (0.1, 0.01, 0.33) (2 valleys, 0.12 eV lower) and at a point near k = (0.03, 0, 0.25) (2 valleys, 0.16 eV lower). Here k is in the reciprocal axes of the conventional cell. Valleys with a barrier of under 15 meV between them count as one. Where two bands cross, the interpolation can make the crossing look like a valley.", "The sums count the calculated bands' states within 1.2 eV of the band edges, with BoltzTraP2's limit on the Fermi function's argument (fd._FD_XMAX) set to 60. For the second set, our script finds the mean squared velocity at each energy in bins of 0.005 meV, on up to eight randomly shifted k-meshes.", "BoltzTraP2 interpolated the bands from 251 k-points that symmetry leaves distinct, and misses further points near the edges by about 2 meV. As a check, the sums were repeated with those further points in the interpolation, with other random shifts. That changes the given tables of Seebeck coefficients and conductivities by 9% or less, with a coefficient's size taken as at least 86 μV/K and at most 500.", "The highest power factor is sought among the dopings of 10¹⁷ to 10²¹ per cm³ that give the coefficient the carriers' own sign, and leave the Fermi level within 0.5 eV of the gap. At 300, 600 and 900 K it is still rising at one of those limits.", "The remaining notes are on the crystal's structure and ground state.", "Learned potentials relaxed some other structures of this formula and put them higher, and DFT didn't calculate them, so one may still be lower."]}, "run_times": {"this_property": ["r²SCAN single point, 2 runs (11 atoms): 9 s (64 k-points) and 20 s (288 k-points) on 4 vCPUs (AMD EPYC).", "r²SCAN single point with band energies (11 atoms, 64 k-points, bands at 137 k-points): 9 s on 16 vCPUs (AMD EPYC).", "r²SCAN single point with band energies (11 atoms, 64 k-points, bands at 21 k-points): 12 s on 4 vCPUs (AMD EPYC).", "r²SCAN+SOC single point with band energies, 4 runs (11 atoms, 64 k-points): from 10 s (bands at 89 k-points) to 22 s (bands at 113 k-points) on 16 vCPUs, summing to 64 s.", "Gaussian-process model of a hybrid's correction to the bands, 4 runs: 1 to 2 s each on 4 vCPUs (AMD EPYC), summing to 7 s.", "HSE06+SOC single point with band energies, 3 runs (11 atoms, 36 k-points, light settings): from 29 s (bands at 19 k-points) to 36 s (bands at 23 k-points) on 16 vCPUs (AMD EPYC), summing to 98 s.", "HSE06+SOC single point with band energies, 3 runs (11 atoms, 36 k-points, light settings): from 2.1 min (bands at 52 k-points) to 9.2 min (bands at 132 k-points) on 16 vCPUs (Intel Xeon), summing to 15 min.", "BoltzTraP2, band interpolation and Boltzmann transport, 2 runs (11 atoms, 7 bands): 13 s (251 irreducible k-points) and 16 s (291 irreducible k-points) on 4 vCPUs (AMD EPYC).", "BoltzTraP2, band interpolation and search for valleys (11 atoms, 7 bands, 251 irreducible k-points): 3 s on 4 vCPUs (AMD EPYC).", "Together these used 4.9 vCPU-hours."]}}